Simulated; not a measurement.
{"formula": "Ba2WO3F4", "space_group": "Cc", "property": "Seebeck coefficient against doping and temperature", "of": {"carriers": "holes"}, "method": {"name": "Boltzmann equation at a constant relaxation time, on r²SCAN's bands with spin–orbit coupling", "program": "The DFT code and BoltzTraP2 26.3.1"}, "notes": ["BoltzTraP2 interpolated the bands from 255 k-points that symmetry leaves distinct, and misses further points near the edges by about 1 meV.", "Each mass is that of one parabolic band with as many holes and the same conductivity or Seebeck coefficient.", "The values without an axis are for grains of all orientations side by side. In so low a symmetry the axes are the conductivity's principal ones, which are found anew at each doping and temperature.", "While one sign of carrier conducts, the coefficient depends on how the relaxation time changes with energy, and not on its length. The second set of values has scattering in proportion to the density of states, which in doped crystals missed measurements by more, nearly always falling short, and sometimes had the wrong sign.", "Doping only moves the Fermi level in the static crystal's bands, which is crude at 10²¹ per cm³. Phonon drag and polarons are left out, and whether the crystal can be so doped or so heated isn't calculated.", "The remaining notes are on the crystal's structure and ground state.", "In a wide-gap oxide of Ti, V, Nb, Ta, Mo or W, the gap in r²SCAN is typically 0 to 15% below the measured edge of absorption, by our tests.", "With spin–orbit coupling a gap in r²SCAN is usually too narrow, so it needn't be nearer the real one than the gap without."], "caution": "Some of these results are doubtful; see the notes after them.", "structure": {"cell": {"a": 11.481, "b": 9.438, "c": 7.186, "beta": 126.06}, "sites": [["Ba", "4a", 0, 0.1181, 0], ["Ba", "4a", 0.2076, 0.3246, 0.6716], ["W", "4a", 0.3827, 0.031, 0.5483], ["O", "4a", 0.0583, 0.4077, 0.1783], ["O", "4a", 0.2833, 0.1835, 0.3929], ["O", "4a", 0.3674, 0.0607, 0.7919], ["F", "4a", 0.0022, 0.1507, 0.3785], ["F", "4a", 0.1886, 0.0834, 0.893], ["F", "4a", 0.32, 0.4628, 0.0567], ["F", "4a", 0.4619, 0.1664, 0.1905]], "relaxed_in": "r²SCAN", "starting_structure": "a calculated one from the Materials Project"}, "values": {"net_doping_per_cm3": [1e+18, 1e+19, 1e+20, 1e+21], "seebeck_coefficient_microvolt_per_K": {"300 K": [785, 586, 388, 188], "600 K": [823, 625, 426, 226], "900 K": [854, 656, 457, 258]}, "seebeck_coefficient_with_scattering_by_density_of_states_microvolt_per_K": {"300 K": [796, 597, 399, 204], "600 K": [833, 634, 436, 235], "900 K": [854, 656, 458, 257]}, "seebeck_coefficient_by_axis_microvolt_per_K": {"best conducting": {"300 K": [774, 576, 377, 173], "600 K": [802, 604, 405, 203], "900 K": [836, 637, 439, 240]}, "second": {"300 K": [826, 628, 431, 240], "600 K": [864, 666, 467, 265], "900 K": [875, 676, 478, 275]}, "third": {"300 K": [801, 603, 406, 218], "600 K": [872, 674, 476, 278], "900 K": [902, 704, 505, 306]}}, "conductivity_over_relaxation_time_1e18_per_ohm_m_s": {"300 K": [0.0018, 0.018, 0.18, 1.7], "600 K": [0.0014, 0.014, 0.14, 1.3], "900 K": [0.0011, 0.011, 0.11, 1.1]}, "conductivity_over_relaxation_time_by_axis_1e18_per_ohm_m_s": {"best conducting": {"300 K": [0.0042, 0.042, 0.42, 3.9], "600 K": [0.0028, 0.028, 0.28, 2.6], "900 K": [0.002, 0.02, 0.2, 1.9]}, "second": {"300 K": [0.0009, 0.009, 0.089, 0.9], "600 K": [0.00099, 0.0099, 0.099, 1.0], "900 K": [0.00092, 0.0092, 0.091, 0.91]}, "third": {"300 K": [0.00037, 0.0037, 0.037, 0.35], "600 K": [0.00038, 0.0038, 0.038, 0.38], "900 K": [0.00038, 0.0038, 0.038, 0.38]}}, "fermi_level_below_the_valence_band_top_eV": {"300 K": [-0.19, -0.13, -0.07, 0.0], "600 K": [-0.42, -0.3, -0.18, -0.05], "900 K": [-0.66, -0.48, -0.3, -0.11]}, "conductivity_mass_in_electron_masses": {"300 K": [15, 15, 16, 16], "600 K": [20, 20, 20, 21], "900 K": [25, 25, 26, 27]}, "seebeck_mass_in_electron_masses": {"300 K": [9.5, 9.5, 9.5, 8.6], "600 K": [6.4, 6.4, 6.4, 6.0], "900 K": [5.4, 5.4, 5.4, 5.2]}, "highest_power_factor_over_relaxation_time_1e10_W_per_m_K2_s": {"300 K": 6.0, "600 K": 6.8, "900 K": 7.1}, "doping_at_that_power_factor_per_cm3": {"300 K": 1e+21, "600 K": 1e+21, "900 K": 1e+21}, "seebeck_coefficient_at_that_power_factor_microvolt_per_K": {"300 K": 188, "600 K": 226, "900 K": 258}, "gap_of_these_bands_eV": 4.13}, "ground_state": {"method": "r²SCAN", "program": "dft", "energy_above_hull_meV_per_atom": 0, "magnetic_order": "none"}, "notes_on_the_results": {"notes": ["The holes are so heavy that they may hop rather than move in bands, which the calculation assumes.", "The bands have a gap of 4.13 eV, against a gap of 4.24 eV without spin–orbit coupling.", "Within 0.3 eV of their top, the valence bands have maxima at the zone-boundary point k = (0, 1, 0) (one valley), at Γ (one valley, 0.06 eV lower), at a point near k = (0.53, 0, −0.11) (2 valleys, with one spin, 0.20 eV lower), at the zone-boundary point k = (1, 0, −0.5) (one valley, with one spin, 0.28 eV lower) and further off at other points. Here k is in the reciprocal axes of the conventional cell. Valleys with a barrier of under 15 meV between them count as one. Where the coupling parts the spins, a valley that is named for a point may lie beside it.", "The highest power factor is sought among the dopings of 10¹⁷ to 10²¹ per cm³ that give the coefficient the carriers' own sign, and leave the Fermi level within 0.5 eV of the gap. At 300, 600 and 900 K it is still rising at one of those limits."], "on_the_method": {"known_error": "In our only tests with gaps over 1 eV in r²SCAN, on three oxides and TiCoSb, whose gaps reach 2.2 eV, it fell short of all 14 measured coefficients, typically by a third."}}, "run_times": {"this_property": ["r²SCAN+SOC single point with band energies, 3 runs (20 atoms, 32 k-points): from 59 s (bands at 53 k-points) to 3.3 min (bands at 190 k-points) on 16 vCPUs (AMD EPYC), summing to 6.0 min.", "BoltzTraP2, band interpolation and Boltzmann transport (20 atoms, 44 bands, 255 irreducible k-points): 8 s on 4 vCPUs (AMD EPYC).", "BoltzTraP2, band interpolation and search for valleys (20 atoms, 44 bands, 255 irreducible k-points): 3 s on 4 vCPUs (AMD EPYC).", "Together these used 96 vCPU-minutes."]}}